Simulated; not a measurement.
{"property": "core-level binding energies and their shifts (XPS)", "surface": "amorphous HfO₂ with 6.7 OH per nm²", "species": "Hf(OMe)4 (tetramethoxohafnium), adsorbed whole. Its Hf is bonded to 3 O of the surface; 3 of its O are each bonded to 1 Hf of the surface. It accepts 2 hydrogen bonds.", "structure_from": "r²SCAN+rVV10 in our DFT code relaxed it, after a search with a learned potential. It's the lowest structure found in which the adsorbate stays whole, and its reactions, which may lead lower, weren't searched for. In that functional it lies at -3.54 eV from the clean slab and the free adsorbate.", "series": ["Core levels after adsorption of compounds of Hf on amorphous HfO₂ with 6.7 OH per nm², changing the ligands", "Core levels after adsorption of Hf(OMe)4 on hydroxylated amorphous oxides, changing the oxide"], "slab": "The slab was cut from a glass that the learned potential PET-MAD-S 1.6 quenched from the melt, and that r²SCAN+rVV10 relaxed to zero stress. Its lower part is held, and carries three split water molecules. That potential placed the water, and annealed the slab, and r²SCAN+rVV10 then chose among several forms. Here its cell has 67 O, 29 Hf, 26 H and 4 C in all, on 1.19 nm², which makes 0.84 of the added species per nm². This is one patch of 1.2 nm² of one glass, whose sites differ from each other and from other patches'.", "definition": "A binding energy is the energy that takes one electron out of that atom's core shell, with the other electrons relaxed and the nuclei held, as in the main line of an X-ray photoelectron spectrum (XPS). It counts from the clean face's vacuum level, with the substrate's own lines held where they are on the clean face, as spectra are aligned in practice. A measured spectrum counts from the sample's Fermi level, and so lies several eV lower, so it's the distances between the lines here, the substrate's included, that compare with one. A shift is this line less the other, so that a positive one is a higher binding energy. Its initial-state part is the change in the depth of the shell's Kohn–Sham level without a hole, and its final-state part is the rest, which is negative where the hole is better screened. Satellites, multiplets and vibrations are left out.", "method": "Plane-wave PAW DFT in VASP 6.6.1, in r²SCAN, HSE06 and PBEsol, all on that one structure, with a cutoff of 450 eV, real-space projectors, Gaussian smearing of 0.05 eV, the Γ point, and the Coulomb kernel cut off across the vacuum. The PAW files are O, Hf_sv_GW, H and C. Each energy is the difference of two self-consistent total energies, with and without the hole (ΔSCF). The hole is spherical and has no spin, and the rest of the core is frozen. The runs have no spin. The electron leaves the slab. Our own classical correction turns the thin slab, with a hole in every cell, into a thick solid with one hole. It treats the hole as a charge in a layered dielectric (after Komsa and Pasquarello, Phys. Rev. Lett. 110, 095505, 2013), whose permittivity is the slab's own answer to a field in r²SCAN. With a hole the bands' fillings are held, with few or no empty bands, so VASP's warnings of too few bands and of their order are expected. The energy is minimised until a step gains under 3 meV, or for at most 16 steps (twice, if those still gain over 30), in PBEsol from the ground state's orbitals, and then in each other functional from the last one's. That aims at the state which grows out of the ground state, though where the hole pulls an empty level down, electrons can drift into it. Charges are Bader's, from critic2, and count the hole's own. They're only a rough guide to a shift, since a hole makes its atom's basin swell, and the border between two atoms of one element moves easily. So a species' gain of Bader electrons overstates what the hole draws from the slab, most of all where its atom is bonded to the surface. A bond here is a distance within about 0.4 Å of the sum of two covalent radii.", "scale": "The calculation gives only differences, so each functional is made to match one measured line of each element, which no shift depends on: Hf 4f7/2 at 14.2 eV from the Fermi level in hafnium (as given by the X-Ray Data Booklet), with HSE06 made to match r²SCAN on HfCl4 gas instead; O 1s at 539.9 eV in H2O gas (as given by Ozaki et al., 2016); C 1s at 290.84 eV in CH4 gas (as given by Wang and Chong, 2025). ", "known_errors": "Our lab check was on OH, water and small molecules on oxides, half of them on TiO₂. r²SCAN missed 14 measured shifts between two lines of one element in one sample by 0.30 eV on average, or 11% of their mean size (HSE06 by 0.31 eV and PBEsol by 0.29 eV), and by 1.1 at most, and had the right sign in 14 of the 14 of 0.2 eV or more. It missed 4 distances between lines of unlike elements by 0.34 eV on average, or 0.16% (HSE06 by 0.26 eV and PBEsol by 0.53 eV), and by 0.5 at most. That met our own marks. It had no case like this one, with such a species on this sort of substrate, so these values' errors may be larger. A transition metal's own line in a compound is less sure: r²SCAN missed 6 measured shifts of Ti, Cr, Fe and Co between gases by 0.45 eV on average, or 18% (HSE06 by 0.30 eV). The scale of Hf is set in a metallic crystal, and carries over to other materials less well. On such scales r²SCAN's binding energies of gases were off from measurements by -0.1 to +0.1 eV for Sn, -1.2 to -0.3 eV for Ti, -1.1 to -0.3 eV for Cr, +0.3 to +0.4 eV for Fe and +0.2 to +0.9 eV for Co (at most 0.3%), and no other element was tested. A distance between such a line and another element's has that error too, and shifts between like compounds should be surer. On the molecules by which we chose the PAW files, r²SCAN's shifts differed on average from those of all-electron PySCF, whose whole core relaxes, by 0.04 eV for Hf (2%; 3 molecules; 0.25 eV in the final-state part alone), 0.03 eV for O (2%; 8 molecules; 0.05 eV in the final-state part alone) and 0.05 eV for C (1%; 10 molecules; 0.03 eV in the final-state part alone). In tests on a few insulators and semiconductors, a line moved by 0.03 eV on average and 0.16 at most with the holes twice as far apart, at the same coverage (21 holes, in PBEsol); by 0.03 eV on average and 0.10 at most with a thicker slab (9 holes, in PBEsol); by 0.01 eV on average and 0.08 at most with a finer k-mesh (15 holes, in PBEsol); by 0.03 eV on average and 0.13 at most with a cutoff of 600 eV and exact projectors (9 holes, in r²SCAN). Between our thin slabs of one compound, the distance of the substrate's own lines from each other varies by up to about 0.4 eV (0.7 in SrTiO₃). No shift of a surface species from a free molecule was checked against measurements, and such a one also has the error of the face's vacuum level. The lines are for this coverage, and include the field of the species in the other cells. In three PBEsol tests outside metals, a quarter of the coverage moved a line by 0.14 to 0.37 eV, or 14 to 27% of the species' change to the vacuum level. A line also depends on its structure: bonds 0.02 Å shorter moved one molecule's Hf 4f by 0.22 eV.", "substrate": {"about": "Its own lines are of a hole on one atom near the clean slab's middle, which is only 6 Å under its outermost atoms, moved by their initial-state shifts to the mean of that element's atoms there.", "binding_energy_eV": {"Hf 4f7/2": {"r²SCAN": 20.53, "HSE06": 20.5, "PBEsol": 20.19}, "O 1s": {"r²SCAN": 534.35, "HSE06": 534.35, "PBEsol": 534.51}}, "standard_deviation_of_those_atoms'_levels_in_r²SCAN_eV": {"Hf": 0.2, "O": 0.3}, "electronic_permittivity_in_the_slab's_middle_in_r²SCAN": 4.4, "change_of_the_vacuum_level_from_the_clean_face's_in_r²SCAN_eV": -0.18}, "lines": [{"line": "Hf 4f7/2", "atom": "Hf1", "which_is": "Hf in Hf(OMe)4, bonded to 4 O, and to 3 O of the surface", "atoms_like_it_with_itself": 1, "bond_lengths_ang": {"O": [2.0, 2.05, 2.18, 2.22], "surface O": [2.18, 2.25, 2.32]}, "height_over_the_clean_face's_outermost_heavy_atom_ang": -1.8, "binding_energy_eV": {"r²SCAN": 21.28, "HSE06": 21.32, "PBEsol": 20.87}, "shifts": [{"from": "the substrate's own line", "eV": {"r²SCAN": 0.75, "HSE06": 0.82, "PBEsol": 0.68}, "initial-state_part_in_r²SCAN_eV": 0.68, "final-state_part_in_r²SCAN_eV": 0.07}, {"from": "free Hf(OMe)4's Hf bonded to 4 O", "eV": {"r²SCAN": -0.25, "HSE06": -0.23, "PBEsol": -0.33}, "initial-state_part_in_r²SCAN_eV": 1.21, "final-state_part_in_r²SCAN_eV": -1.46}], "in_r²SCAN": {"bader_charge_without_and_with_the_hole_e": [2.65, 2.77], "species'_gain_of_bader_electrons_with_the_hole": 0.41, "correction_for_the_hole's_images_already_included_eV": 2.64}}, {"line": "O 1s", "atom": "O2", "which_is": "O in Hf(OMe)4, bonded to C and Hf, and to Hf of the surface", "atoms_like_it_with_itself": 3, "bond_lengths_ang": {"C": [1.42], "Hf": [2.22], "surface Hf": [2.19]}, "hydrogen_bonds": ["accepted from O, 2.00 Å from the H"], "height_over_the_clean_face's_outermost_heavy_atom_ang": -1.1, "binding_energy_eV": {"r²SCAN": 535.82, "HSE06": 535.81, "PBEsol": 535.96}, "shifts": [{"from": "the substrate's own line", "eV": {"r²SCAN": 1.47, "HSE06": 1.46, "PBEsol": 1.44}, "initial-state_part_in_r²SCAN_eV": 0.73, "final-state_part_in_r²SCAN_eV": 0.74}, {"from": "free Hf(OMe)4's O bonded to C and Hf", "eV": {"r²SCAN": -1.07, "HSE06": -1.06, "PBEsol": -1.05}, "initial-state_part_in_r²SCAN_eV": 0.22, "final-state_part_in_r²SCAN_eV": -1.29}], "in_r²SCAN": {"bader_charge_without_and_with_the_hole_e": [-1.24, -0.74], "species'_gain_of_bader_electrons_with_the_hole": 0.24, "range_of_the_like_atoms'_initial-state_shifts_from_this_one_eV": [-0.07, 0.11], "correction_for_the_hole's_images_already_included_eV": 2.69}}, {"line": "C 1s", "atom": "C3", "which_is": "C in Hf(OMe)4, bonded to 3 H and O", "atoms_like_it_with_itself": 4, "bond_lengths_ang": {"H": [1.09, 1.09, 1.1], "O": [1.41]}, "height_over_the_clean_face's_outermost_heavy_atom_ang": -0.4, "binding_energy_eV": {"r²SCAN": 290.65, "HSE06": 290.69, "PBEsol": 290.56}, "shifts": [{"from": "free Hf(OMe)4's C bonded to 3 H and O", "eV": {"r²SCAN": -1.32, "HSE06": -1.31, "PBEsol": -1.37}, "initial-state_part_in_r²SCAN_eV": -0.01, "final-state_part_in_r²SCAN_eV": -1.31}], "in_r²SCAN": {"bader_charge_without_and_with_the_hole_e": [0.46, -0.59], "species'_gain_of_bader_electrons_with_the_hole": 0.17, "range_of_the_like_atoms'_initial-state_shifts_from_this_one_eV": [-0.06, 0.35], "correction_for_the_hole's_images_already_included_eV": 2.77}}, {"line": "O 1s", "atom": "O4", "which_is": "O in Hf(OMe)4, bonded to C and Hf", "atoms_like_it_with_itself": 1, "bond_lengths_ang": {"C": [1.4], "Hf": [2.0]}, "hydrogen_bonds": ["accepted from O, 1.74 Å from the H"], "height_over_the_clean_face's_outermost_heavy_atom_ang": 0.2, "binding_energy_eV": {"r²SCAN": 535.93, "HSE06": 535.9, "PBEsol": 536.07}, "shifts": [{"from": "the substrate's own line", "eV": {"r²SCAN": 1.58, "HSE06": 1.55, "PBEsol": 1.56}, "initial-state_part_in_r²SCAN_eV": 0.77, "final-state_part_in_r²SCAN_eV": 0.81}, {"from": "free Hf(OMe)4's O bonded to C and Hf", "eV": {"r²SCAN": -0.96, "HSE06": -0.98, "PBEsol": -0.93}, "initial-state_part_in_r²SCAN_eV": 0.26, "final-state_part_in_r²SCAN_eV": -1.22}], "in_r²SCAN": {"bader_charge_without_and_with_the_hole_e": [-1.24, -0.73], "species'_gain_of_bader_electrons_with_the_hole": 0.24, "correction_for_the_hole's_images_already_included_eV": 2.87}}, {"line": "O 1s", "atom": "O5", "which_is": "surface O bonded to 3 Hf, and to Hf of the species", "atoms_like_it_with_itself": 2, "bond_lengths_ang": {"Hf": [2.07, 2.12, 2.46], "species Hf": [2.18]}, "height_over_the_clean_face's_outermost_heavy_atom_ang": -3.6, "binding_energy_eV": {"r²SCAN": 534.75, "HSE06": 534.77, "PBEsol": 534.87}, "shifts": [{"from": "the substrate's own line", "eV": {"r²SCAN": 0.4, "HSE06": 0.42, "PBEsol": 0.36}, "initial-state_part_in_r²SCAN_eV": 0.33, "final-state_part_in_r²SCAN_eV": 0.07}], "in_r²SCAN": {"bader_charge_without_and_with_the_hole_e": [-1.34, -0.81], "range_of_the_like_atoms'_initial-state_shifts_from_this_one_eV": [0.0, 0.14], "correction_for_the_hole's_images_already_included_eV": 2.47}}, {"line": "Hf 4f7/2", "atom": "Hf6", "which_is": "surface Hf bonded to 6 O, and to O of the species", "atoms_like_it_with_itself": 3, "bond_lengths_ang": {"O": [2.05, 2.05, 2.05, 2.11, 2.28, 2.43], "species O": [2.19]}, "height_over_the_clean_face's_outermost_heavy_atom_ang": -3.2, "binding_energy_eV": {"r²SCAN": 20.75, "HSE06": 20.75, "PBEsol": 20.38}, "shifts": [{"from": "the substrate's own line", "eV": {"r²SCAN": 0.22, "HSE06": 0.25, "PBEsol": 0.19}, "initial-state_part_in_r²SCAN_eV": 0.17, "final-state_part_in_r²SCAN_eV": 0.05}], "in_r²SCAN": {"bader_charge_without_and_with_the_hole_e": [2.63, 2.77], "range_of_the_like_atoms'_initial-state_shifts_from_this_one_eV": [-0.3, 0.14], "correction_for_the_hole's_images_already_included_eV": 2.46}}, {"line": "O 1s", "atom": "O7", "which_is": "surface O bonded to H and 2 Hf, and to Hf of the species", "atoms_like_it_with_itself": 1, "bond_lengths_ang": {"H": [1.05], "Hf": [2.09, 2.29], "species Hf": [2.32]}, "hydrogen_bonds": ["donated to O, 1.40 Å from the H"], "height_over_the_clean_face's_outermost_heavy_atom_ang": -2.6, "binding_energy_eV": {"r²SCAN": 535.67, "HSE06": 535.68, "PBEsol": 535.73}, "shifts": [{"from": "the substrate's own line", "eV": {"r²SCAN": 1.33, "HSE06": 1.33, "PBEsol": 1.22}, "initial-state_part_in_r²SCAN_eV": 0.81, "final-state_part_in_r²SCAN_eV": 0.52}], "in_r²SCAN": {"bader_charge_without_and_with_the_hole_e": [-1.35, -0.82], "correction_for_the_hole's_images_already_included_eV": 2.52}}], "agreement_of_the_functionals": {"shifts_whose_sign_they_agree_on": 10, "shifts_whose_sign_they_disagree_on": 0, "their_mean_span": "0.07 eV, or 7% of the shifts' mean size"}, "clean_face's_top_atoms'_binding_energies_in_r²SCAN_eV": ["O bonded to H and 2 Hf, 2.6 Å deep: 535.39", "O bonded to H and 2 Hf, 1.3 Å deep: 536.52", "Hf bonded to 6 O, 3.3 Å deep: 20.79", "O bonded to H and Hf, 1.5 Å deep: 535.20", "Hf bonded to 7 O, 3.3 Å deep: 20.74", "O bonded to 3 Hf, 3.4 Å deep: 534.43", "O bonded to 4 Hf, 3.5 Å deep: 533.94", "O bonded to 4 Hf, 3.2 Å deep: 534.44"], "structure": {"about": "In Å, with z along the outward normal. The atoms with lines are numbered, and the rest of the species and the slab's nearest atoms follow.", "cell_ang": [[11.045, 0.0, 0.0], [-0.301, 10.819, 0.0], [0.0, 0.0, 25.0]], "atoms": ["Hf1 0.00 0.00 0.00", "O2 0.05 2.12 0.64", "C3 1.14 -2.77 1.38", "O4 -0.41 -0.23 1.94", "O5 0.54 0.97 -1.88", "Hf6 0.28 -3.40 -1.45", "O7 -1.69 1.36 -0.84", "O 0.68 -2.06 0.24", "H 2.22 -2.93 1.33", "H 0.89 -2.22 2.29", "H 0.64 -3.74 1.44", "C 2.80 -0.01 1.08", "O 2.01 0.37 -0.02", "H 3.43 0.83 1.40", "H 2.18 -0.29 1.94", "H 3.43 -0.88 0.84", "C -0.48 0.17 3.28", "H -0.92 1.17 3.39", "H 0.52 0.19 3.74", "H -1.10 -0.53 3.86", "C 0.98 2.66 1.56", "H 0.64 3.64 1.90", "H 1.07 2.01 2.44", "H 1.97 2.77 1.11", "H -1.85 1.07 -1.83", "H -2.04 -0.65 1.51", "H -5.95 0.44 0.83", "H -1.72 2.12 1.58", "O -0.75 -3.93 -3.14", "O 1.13 -1.90 -2.57", "O 2.27 -3.90 -1.36", "Hf 2.54 1.50 -2.03", "Hf -3.57 1.20 0.06", "O -1.41 -3.75 -0.21", "Hf -0.18 -0.46 -3.26", "Hf -0.35 3.17 -1.24", "O -1.06 -1.37 -1.44", "O 0.56 -5.63 -1.84", "O 1.73 3.24 -1.18", "O -1.88 0.68 -3.17", "O -5.25 -0.08 0.41", "O -2.71 -0.72 0.79", "O 4.25 1.44 -1.03", "H -1.61 -4.71 -0.16", "O -2.69 2.22 1.55", "H -2.11 3.81 0.52", "O -4.30 1.80 -1.71", "O -1.63 4.29 -0.17"]}, "run_times": ["the ground state of a slab in VASP, in PBEsol and then r²SCAN and then HSE06, with its answer to a field (126 atoms): 2,168 s on 16 vCPUs (AMD EPYC).", "a core hole of a slab in VASP, in PBEsol and then r²SCAN and then HSE06, 7 runs (126 atoms): 1,157 to 2,168 s each on 16 vCPUs (AMD EPYC, Intel Xeon)."]}